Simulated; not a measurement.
{"formula": "C7H14MnO12", "space_group": "P-1", "property": "altermagnetism and spin splitting", "method": {"name": "r²SCAN+U+rVV10 (U = 1.7 eV on Mn)", "program": "dft", "known_error": "Its classing of a given order agreed with a second analysis for all 137 antiferromagnets in our tests, so it is as sure as the calculated order and structure."}, "notes": ["These values belong to the calculated collinear order, which may well not be the real one, and another order would have others.", "The remaining notes are on the crystal's structure and ground state.", "In our tests on oxides of divalent Mn or Ni, the gap in r²SCAN with a U was mostly too narrow, by up to 1.8 eV.", "r²SCAN+U+rVV10 can choose the wrong magnetic order, or give one to a crystal that really has none."], "values": {"is_altermagnet": false, "largest_spin_moment_within_a_sphere_μB": 4.23}, "structure": {"cell": {"a": 7.249, "b": 9.976, "c": 10.147, "alpha": 61.63, "beta": 76.85, "gamma": 69.09}, "sites": [["Mn", "2i", 0.1811, 0.2403, 0.132], ["H", "2i", -0.0082, 0.8358, 0.2084], ["H", "2i", 0.0234, 0.9619, 0.6694], ["H", "2i", 0.0694, 0.8337, 0.6113], ["H", "2i", 0.1389, 0.8601, 0.9667], ["H", "2i", 0.2657, 0.9935, 0.0465], ["H", "2i", 0.2821, 0.5494, 0.6273], ["H", "2i", 0.2668, 0.7057, 0.7947], ["H", "2i", 0.3606, 0.8388, 0.9483], ["H", "2i", 0.3582, 0.1681, 0.3947], ["H", "2i", 0.4021, 0.9235, 0.18], ["H", "2i", 0.4091, 0.4375, 0.9133], ["H", "2i", 0.4058, 0.3077, 0.8679], ["H", "2i", 0.4728, 0.0369, 0.3389], ["H", "2i", 0.4854, 0.6893, 0.7932], ["C", "2i", 0.06, 0.58, 0.1485], ["C", "2i", 0.078, 0.7248, 0.2901], ["C", "2i", 0.1279, 0.7187, 0.4222], ["C", "2i", 0.126, 0.5897, 0.2731], ["C", "2i", 0.2368, 0.5644, 0.5254], ["C", "2i", 0.2778, 0.4358, 0.4987], ["C", "2i", 0.3808, 0.267, 0.6039], ["O", "2i", 0.0037, 0.7102, 0.0362], ["O", "2i", 0.0542, 0.8462, 0.705], ["O", "2i", 0.0759, 0.839, 0.4471], ["O", "2i", 0.0579, 0.4465, 0.1704], ["O", "2i", 0.2336, 0.9213, 0.9313], ["O", "2i", 0.2233, 0.4465, 0.3749], ["O", "2i", 0.299, 0.0178, 0.1202], ["O", "2i", 0.388, 0.1486, 0.3048], ["O", "2i", 0.3933, 0.6262, 0.8304], ["O", "2i", 0.4064, 0.3255, 0.9547], ["O", "2i", 0.4006, 0.16, 0.566], ["O", "2i", 0.4361, 0.2507, 0.7205]], "relaxed_in": "r²SCAN+U+rVV10 (U = 1.7 eV on Mn)", "starting_structure": "a measured one from the Crystallography Open Database"}, "ground_state": {"method": "r²SCAN+U+rVV10", "program": "dft", "energy_above_hull_meV_per_atom": 110, "magnetic_order": "antiferromagnetic"}, "notes_on_the_results": {"notes": ["In the calculated order, spins are opposed in all of the Mn–Mn pairs at 4.61 Å and in all at 6.50 Å. The real crystal's pattern can be another.", "It isn't an altermagnet, since an inversion takes one spin's atoms to the other's, which makes the two spins' bands the same at every k-point. None of the orders that were searched is one.", "The remaining notes are on the crystal's structure and ground state.", "Its volume ends 5% smaller than in the measured structure from which it began. The calculation leaves out thermal and zero-point expansion."]}}